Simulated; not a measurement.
{"formula": "CdIn2S4", "space_group": "Fd-3m", "property": "surface energy and band edges", "of": {"face": "(1 1 0)", "termination": "half a plane of S, with half a plane of In at 0.15 Å, half a plane of S at 0.29 Å and CdInS2 at 2.08 Å beneath it as cut"}, "method": {"name": "r²SCAN on a slab, with HSE06 for the band edges that are marked so", "program": "dft", "known_error": "In our tests on ten faces, ionisation energies were on average 0.4 eV off in HSE06 and 0.8 in r²SCAN, and up to 1.1 and 1.7 too low (MgO), and seven faces' affinities 0.3 and 0.4 eV off on average, and up to 0.9 and 1.2; the surface energy is untested."}, "notes": ["The band edges are the crystal's own, and leave out the face's states in the gap.", "The cut isn't flat, but goes round some atoms.", "The cut breaks 9.5 In–S (2.63 Å) and 2.4 Cd–S (2.54 Å) bonds per nm², for the two new faces together.", "The slab is bare and stoichiometric. A learned potential (PET-OMat) chose its cut and starting positions, from which r²SCAN relaxed it, with its middle held. A reconstruction may have been missed.", "The remaining notes are on the crystal's structure and ground state.", "The gap in r²SCAN is typically 20 to 30% too narrow, by our tests."], "caution": "Some of these results are doubtful; see the notes after them.", "values": {"surface_energy_J_per_m2": 0.65, "ionisation_energy_eV": 6.87, "electron_affinity_eV": 5.1, "ionisation_energy_hse06_eV": 7.22, "electron_affinity_hse06_eV": 5.01, "gap_at_face_eV": 1.15, "filled_surface_states_above_valence_top_eV": 0.61, "tensile_surface_stress_averaged_over_directions_N_per_m": 0.0, "outer_atoms_move_out_from_slab_middle_A": {"S": 0.2}}, "structure": {"origin_choice": 2, "cell": {"a": 10.919}, "sites": [["Cd", "8a", 0.125, 0.125, 0.125], ["In", "16d", 0.5, 0.5, 0.5], ["S", "32e", 0.2595, 0.2595, 0.2595]], "relaxed_in": "r²SCAN", "starting_structure": "a measured one from the Crystallography Open Database", "slab": {"atoms": 70, "thickness_A": 19.3, "surface_cell": {"a": 7.72, "b": 10.92, "gamma": 90.0}}}, "ground_state": {"method": "r²SCAN", "program": "dft", "energy_above_hull_meV_per_atom": 0, "magnetic_order": "none"}, "notes_on_the_results": {"notes": ["The surface energy isn't converged with thickness: a thinner slab gives 0.72 J/m².", "The surface stress isn't converged with thickness: a thinner slab gives 0.3 N/m.", "Another cut of this face, which the learned potential puts about as low or lower, wasn't calculated to the end or failed a check.", "The remaining notes are on the crystal's structure and ground state.", "Learned potentials relaxed some other structures of this formula and put them higher, and DFT didn't calculate them, so one may still be lower."]}, "run_times": {"this_property": ["The learned potential PET-OMat, first guess at the structure, which DFT may not use (14 atoms): 9 s on 4 vCPUs (AMD EPYC).", "The learned potential PET-OMat, screening and relaxations of candidate slabs, 4 runs (at most 128 atoms): from 1.9 min (1 face) to 6.2 min (8 faces) on 16 vCPUs (AMD EPYC), summing to 13 min.", "r²SCAN single point, 14 runs: from 22 s (84 atoms, 2 k-points, cell with vacuum) to 6.1 min (126 atoms, 20 k-points, cell with vacuum) on 16 vCPUs (AMD EPYC), summing to 20 min.", "r²SCAN single point, 7 runs: from 13 s (14 atoms, 42 k-points) to 97 s (14 atoms, 595 k-points) on 4 vCPUs (AMD EPYC), summing to 4.8 min.", "r²SCAN relaxation in a fixed cell, 6 runs (cell with vacuum): from 29 s (42 atoms, 6 k-points, 5 steps) to 1.9 min (84 atoms, 6 k-points, 7 steps) on 16 vCPUs (AMD EPYC), summing to 6.8 min.", "r²SCAN single point with band energies, 3 runs (cell with vacuum): from 95 s (70 atoms, 6 k-points, bands at 14 k-points) to 4.9 min (126 atoms, 4 k-points, bands at 12 k-points) on 16 vCPUs (AMD EPYC), summing to 9.2 min.", "r²SCAN single point with band energies (14 atoms, 3×3×3 k-mesh, bands at 1 k-point): 7 s on 4 vCPUs (AMD EPYC).", "HSE06 single point with band energies (14 atoms, 3×3×3 k-mesh, bands at 1 k-point): 12 s on 16 vCPUs (AMD EPYC).", "HSE06 single point, 3 runs (cell with vacuum): from 85 s (56 atoms, 2 k-points) to 3.1 min (84 atoms, 2 k-points) on 16 vCPUs (AMD EPYC), summing to 6.0 min.", "Together these used 15 vCPU-hours.", "These runs were for 5 cuts of its faces together."]}}